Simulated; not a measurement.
{"formula": "La3CrAl3Ge2", "space_group": "P-62m", "property": "relaxed structure and formation energy", "method": {"name": "r²SCAN", "program": "dft", "known_error": "On magnetic metals in our tests, it missed measured formation enthalpies by 0.08 eV per atom and volumes by 2% on average. Its competing phases and elements may have used any of our builds. Put on one zero, their energies agreed within 0.13 meV per atom in nine of ten, but about one magnetic run in fifty ended in another state."}, "notes": ["A learned potential took the relaxation's first steps, and DFT finished it. No distortion of lower symmetry was looked for, except any that an order of spins or orbitals brings, so the crystal may be unstable against one.", "The hull is built from a list of measured and predicted phases of these elements, in the same method. Most of those were relaxed by a learned potential and then loosely by DFT, which in a few left the potential's cell as it was.", "In our tests the cohesive energies of 22 transition metals missed by 0.4 eV per atom on average, and a compound carries its elements' errors in proportion.", "The states at the Fermi level are averaged over about 0.1 eV.", "Our list of phases has no other structure of this formula, so none was compared.", "r²SCAN puts the magnetic metals Cr, Fe and Co too low in energy beside many of their compounds, so one that has been made can seem unstable, most of all where that element is among its competing phases. In our tests, the formation energies of CoSb, Co₂P, Zr₂Co, HfCo₂, FeGe, FeSi and Cr₃Si lay about 0.1 to 0.2 eV per atom above measured ones, but those of Pt's alloys with Cr or Fe (CrPt₃, FePt, FePt₃ and Fe₃Pt) lay about as far below.", "r²SCAN can give a metal moments that are too large, or that the real one lacks, and can choose the wrong order."], "caution": "Some of these results are doubtful; see the notes after them.", "structure": {"cell": {"a": 7.286, "c": 4.481}, "sites": [["La", "3f", 0.4082, 0, 0], ["Cr", "1a", 0, 0, 0], ["Al", "3g", 0.7703, 0, 0.5], ["Ge", "2d", "1/3", "2/3", 0.5]], "relaxed_in": "r²SCAN", "before_relaxation": {"source": "a calculated one from the Alexandria database", "space_group": "P-62m", "cell": {"a": 7.273, "c": 4.458}, "sites": [["La", "3f", 0.4064, 0, 0], ["Cr", "1a", 0, 0, 0], ["Al", "3g", 0.771, 0, 0.5], ["Ge", "2d", "1/3", "2/3", 0.5]]}}, "values": {"formation_energy_eV_per_atom": -0.636, "energy_above_hull_meV_per_atom": 44, "cohesive_energy_eV_per_atom": 4.39, "band_gap_eV": 0.0, "states_at_fermi_level_per_eV_per_atom": 0.22, "unenhanced_sommerfeld_coefficient_mJ_per_K2_per_mol_of_atoms": 0.53, "density_g_per_cm3": 5.6, "volume_Å3_per_atom": 22.89, "magnetic_order": "antiferromagnetic", "kind_of_order_is_decided_in_this_method": true, "net_moment_μB_per_formula_unit": 0.0, "dimensions_of_bonding": 3, "is_polar": false, "nearest_neighbours_Å": {"Cr–Al": 2.8, "Al–Ge": 2.88, "La–Cr": 2.97}, "neighbours": {"La": "1 Cr at 2.97 Å, 4 Ge at 3.15 Å, 6 Al (4 at 3.42 and 2 at 3.46 Å) and 4 La at 3.82 Å", "Cr": "6 Al at 2.80 Å and 3 La at 2.97 Å", "Al": "2 Cr at 2.80 Å, 2 Ge at 2.88 Å, 2 Al at 2.90 Å and 6 La (4 at 3.42 and 2 at 3.46 Å)", "Ge": "3 Al at 2.88 Å and 6 La at 3.15 Å"}, "lowest_mixture_of_other_formulas": [{"formula": "La3Al2Ge2", "space_group": "Immm", "share_of_atoms": 0.778, "formation_energy_eV_per_atom": -0.808, "structure_is_from": "our own calculations"}, {"formula": "CrAl", "space_group": "Pm-3m", "share_of_atoms": 0.222, "formation_energy_eV_per_atom": -0.232, "structure_is_by_analogy": true}], "energy_above_that_mixture_meV_per_atom": 44}, "notes_on_the_results": {"notes": ["The formation energy is relative to double hcp La, antiferromagnetic bcc Cr, fcc Al and diamond Ge.", "In its magnetic order, a distortion shifts atoms by up to 0.04 Å, which is averaged out in the structure that is given.", "It has no gap, as the valence and conduction bands overlap, by at least 0.48 eV."]}, "run_times": {"relaxation_and_ground_state": ["The learned potential PET-OMat, first guess at the structure, which DFT may not use (9 atoms): 10 s on 4 vCPUs (AMD EPYC).", "r²SCAN single point, 5 runs (spin-polarised): from 9 s (9 atoms, 80 k-points) to 32 s (9 atoms, 539 k-points) on 4 vCPUs (AMD EPYC), summing to 1.7 min.", "r²SCAN single point, 6 runs (spin-polarised): from 16 s (36 atoms, 50 k-points, light settings) to 36 s (36 atoms, 147 k-points) on 16 vCPUs (AMD EPYC), summing to 2.3 min.", "r²SCAN relaxation, 3 runs (spin-polarised): from 12 s (9 atoms, 243 k-points, 5 steps) to 80 s (36 atoms, 75 k-points, 5 steps) on 16 vCPUs (AMD EPYC), summing to 1.9 min.", "r²SCAN single point with band energies, 3 runs (36 atoms, 147 k-points, spin-polarised): from 62 s (bands at 11 k-points) to 2.1 min (bands at 45 k-points) on 16 vCPUs (AMD EPYC), summing to 4.3 min.", "Together these used 2.4 vCPU-hours."]}}